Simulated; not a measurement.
{"fragment": "TaI5", "formula": "TaI5", "covered_by": "Ta*, 25 in the cell, or 17.9 a nm²", "face": "Al₃Ta(110)", "about": "Part of a network of reactions for the thermal atomic layer deposition of Al3Ta on itself. The slab was cut from the crystal at rev-vdW-DF2's lattice (a = 3.846, c = 8.550 Å), and is 8.1 Å thick, with its lowest 57% of atoms held and Al outermost. In rev-vdW-DF2 it had the lowest surface energy of 23 endings of 9 low-index faces that aren't polar, each in its smallest cell, at chemical potentials midway between those of the film's equilibria with its two neighbouring solids. In rev-vdW-DF2's tests of this slab with Cl, CO and an adatom, a finer k-mesh than the energies' moved an energy of adsorption by up to 0.01 eV (0.7%), a wider cell (where the site was the same) by 0.01 eV (0.6%), and more held layers by 0.04 eV (2.3%), where the percentages are of those energies' mean size.", "method": "Plane-wave PAW DFT in our DFT code. rev-vdW-DF2 made the structures and vibrations, from starts that learned potentials proposed, and r²SCAN+rVV10, optB88-vdW and RPBE are single points on those structures. optB88-vdW is close kin to rev-vdW-DF2, so their agreement shows little. RPBE has no dispersion, so it binds large fragments too weakly, to the slab and to each other. A star marks what is adsorbed. Energies are electronic, with no zero-point energy unless they say so. PET-MAD ran with D3 dispersion. The slab is Al66Ta18, with its lowest 48 atoms held, in a cell of 1.40 nm² by 30 Å, with a dipole correction. Its k-mesh is 2×2 shifted for structures and 3×3 for energies, which are extrapolated from a Gaussian smearing of 0.2 eV. Each energy had a search for lower electronic states. rev-vdW-DF2's also tested for a magnet, and the other methods have spin only where it found one. In a bond or a structure the slab's atoms are marked (s) and the layer's (l), and z is from the slab's highest atom under the layer alone. Atoms count as bonded within 1.22 times the sum of their covalent radii plus 0.1 Å, and hollows of different stacking aren't told apart. The layer serves as the surface. Its atoms stay near their places in the lowest arrangement found in which all touch the slab, and none of the slab's moves by over about 1.8 Å. Each energy is taken against that layer alone. Whatever the equation names is added to the whole layer. Whether such a layer would form, or last at a process's temperature, isn't tested here.", "the_layer_alone_in_rev-vdW-DF2": {"copies_by_their_bonds": {"Ta to 1 Al": 11, "Ta to 4 Al and 1 Ta": 6, "Ta to 5 Al": 6, "Ta to 2 Al": 2}, "contacts_of_bonding_length_between_copies": {"Ta–Ta": 77}, "it_rebuilds_the_face": "It moves atoms of the slab by up to about 1.1 Å."}, "known_errors": ["Against 9 binding energies of H, O and small molecules on Ru, Rh and Ir, derived from measurements, the mean absolute error was 0.33 eV (29% of the mean size) in rev-vdW-DF2, 0.49 (43%) in r²SCAN+rVV10, 0.33 (29%) in optB88-vdW and 0.29 (25%) in RPBE. In rev-vdW-DF2, all of them were too strong. RPBE's error is mostly that of NH₃ and two alkanes, which it binds too weakly or not at all. In rev-vdW-DF2, 7 differences between them of over 0.2 eV (0.61 on average) were 25% off, and 100% had the right sign. So rev-vdW-DF2 missed our pass mark (0.2 eV and 25%, with differences under 50% off and 85% right in sign). Trends between faces are barely tested. No measured case had a halogen, a precursor or a large ligand, or was on Mo or a compound.", "In all 26 whole reactions that were checked against tabulated enthalpies (of metal halides, carbonyls and RuO₄), all four methods put the way from the gaseous precursor to the film too far uphill, by a mean 1.6 to 1.9 eV a molecule (47% to 57% of the mean size). Their spread doesn't show this error, and how it's shared among the steps is unknown.", "That check is of clean faces. Among spectators only two values were checked, water's binding among O on Ru and CO's barrier to burning among O on Rh (with 0.44 of a layer, against the measured 0.5), and the mean absolute error was 0.18 eV (20% of the mean size) in rev-vdW-DF2, 0.33 (37%) in r²SCAN+rVV10, 0.18 (21%) in optB88-vdW and 0.27 (30%) in RPBE. These are too few for a pass.", "A lower arrangement may exist. A fragment that is no step's reactant has seldom had such a start.", "Of 161 random states and tops on covered faces, a search twice as long from another seed found one lower by over 0.1 eV for 29 (18%), by 1.12 eV at most, and only a higher one for 25. It found one for 1 of the 2 that had none.", "In 14 random cases with no spin in the narrower cells, VASP's r²SCAN+rVV10 gave the saddles' heights over their two ends within 0.008 eV of this program's on average (1.0% of their mean size), and 0.04 eV at worst."], "search": "The learned potential PET-MAD relaxed 112 starts, and then 96 changes to the lowest. The starts brought the free molecule down onto the layer, so a lower form may lie behind a barrier. Another learned potential relaxed the lowest again, with more starts. DFT relaxed 1 of the proposed structures.", "outcome": "No minimum was found in which it and the layer both stay whole. In rev-vdW-DF2 the lowest of the starts that broke gave TaI2* + 3 I*.", "run_times": ["a search for a fragment's layers with the learned potential PET-MAD (114 atoms): 4,065 s on 16 vCPUs (AMD EPYC).", "anneals by molecular dynamics, and relaxations with a learned potential, and not DFT (109 atoms): 120 s on one shared H100.", "relaxations with a learned potential, and not DFT, 2 runs (109 to 115 atoms): 1 to 24 s each on one shared H100.", "rev-vdW-DF2 relaxation of a slab in our DFT code, 2 runs (109 to 115 atoms): 478 to 4,084 s each on 16 vCPUs (AMD EPYC, Intel Xeon).", "rev-vdW-DF2 single point on a slab in our DFT code, with a search for lower electronic states, 3 runs (109 atoms): 85 to 1,186 s each on 16 vCPUs (AMD EPYC, Intel Xeon).", "a search for a fragment's poses with the learned potential PET-MAD (115 atoms): 1,690 s on 16 vCPUs (AMD EPYC).", "r²SCAN+rVV10 single point on a slab in our DFT code, with a search for lower electronic states (109 atoms): 296 s on 16 vCPUs (AMD EPYC).", "optB88-vdW single point on a slab in our DFT code, with a search for lower electronic states (109 atoms): 247 s on 16 vCPUs (Intel Xeon).", "RPBE single point on a slab in our DFT code, with a search for lower electronic states (109 atoms): 114 s on 16 vCPUs (AMD EPYC)."]}